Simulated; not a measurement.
{"material": "amorphous Ge₄₁As₂₅Se₃₄", "nominal_atomic_percent": {"As": 25.0, "Ge": 41.0, "Se": 34.0}, "how_its_cells_were_made": "A learned potential (a NEP) cooled 6 melts of about 100 atoms (starting temperature 1200 K) at 0.7 K/ps, under 0.3 GPa, and another, PET-MAD, annealed them. VASP, in r²SCAN+rVV10 without spin, then relaxed each glass's atoms and volume at 0 K. The melts were cooled under a load, which was chosen to bring six trial glasses near their measured densities. So fast a quench leaves more disorder than a real glass has, and the composition may really crystallise or unmix.", "cell": "Number 1 of 6. One cell's values scatter about the glass's.", "atoms_in_the_cell": {"As": 24, "Ge": 40, "Se": 33}, "structure": {"method": "A learned potential's quench, last relaxed in r²SCAN+rVV10 by our DFT code.", "cubic_cell_side_angstrom": 13.524, "positions_angstrom": {"As": [[12.88, 7.65, 10.43], [2.2, 12.9, 10.68], [8.07, 1.73, 10.6], [13.41, 12.08, 4.65], [9.89, 3.28, 5.18], [0.71, 2.09, 9.57], [0.16, 6.55, 8.35], [9.02, 8.13, 2.77], [6.34, 6.36, 1.64], [0.15, 10.75, 7.81], [9.06, 10.74, 5.56], [12.07, 4.94, 11.94], [12.21, 3.92, 5.93], [2.58, 3.2, 8.39], [5.68, 11.26, 12.12], [10.36, 7.6, 10.34], [4.72, 4.63, 0.86], [7.97, 7.38, 4.86], [10.43, 4.13, 9.01], [9.76, 6.54, 6.43], [9.89, 1.01, 4.1], [4.14, 0.5, 1.52], [4.13, 6.35, 5.34], [10.24, 10.62, 7.67]], "Ge": [[4.72, 10.64, 4.72], [3.54, 8.45, 4.21], [9.82, 5.72, 2.31], [2.3, 5.48, 9.31], [3.02, 12.29, 2.99], [4.86, 2.75, 2.56], [3.25, 8.69, 9.03], [4.58, 3.38, 6.07], [6.88, 9.4, 5.9], [12.29, 10.69, 2.93], [12.3, 2.82, 8.16], [0.51, 3.6, 11.56], [6.84, 1.58, 12.66], [3.27, 11.04, 11.88], [1.28, 8.6, 7.58], [5.78, 12.29, 0.89], [4.79, 0.88, 6.58], [5.04, 8.48, 1.16], [4.52, 2.4, 9.86], [10.18, 3.15, 11.27], [8.0, 11.36, 8.7], [2.62, 8.1, 1.88], [6.66, 3.61, 9.88], [12.35, 4.11, 0.66], [9.54, 8.33, 8.14], [6.08, 5.91, 4.02], [12.25, 0.83, 0.23], [13.48, 8.28, 2.23], [11.98, 0.47, 5.2], [13.5, 11.4, 0.58], [9.09, 0.34, 8.16], [8.62, 4.62, 12.54], [2.33, 11.9, 8.38], [8.57, 13.26, 5.76], [12.74, 10.15, 10.0], [10.61, 9.35, 4.13], [9.04, 2.79, 7.46], [10.56, 9.94, 11.25], [2.17, 5.2, 4.2], [10.55, 9.47, 0.24]], "Se": [[10.72, 2.53, 1.28], [11.66, 7.63, 5.47], [9.69, 6.49, 13.47], [1.37, 8.72, 5.2], [7.13, 8.64, 8.23], [13.43, 2.3, 4.74], [2.56, 11.0, 0.71], [5.48, 0.42, 8.81], [10.55, 11.66, 1.5], [2.36, 5.11, 11.64], [4.43, 1.53, 12.15], [6.35, 13.46, 4.9], [6.09, 10.39, 2.51], [2.56, 13.37, 6.49], [7.84, 13.42, 0.54], [0.8, 2.65, 0.29], [6.24, 9.01, 12.66], [2.97, 2.82, 4.03], [7.0, 5.62, 11.09], [8.67, 11.32, 11.02], [7.04, 4.12, 7.55], [0.04, 12.07, 11.32], [2.49, 8.86, 11.3], [12.41, 5.7, 2.45], [6.54, 3.51, 4.26], [7.35, 3.37, 0.66], [4.37, 6.62, 8.94], [11.45, 1.13, 11.42], [4.43, 10.66, 8.45], [2.52, 5.61, 1.75], [11.65, 0.43, 7.67], [13.03, 8.95, 13.45], [0.91, 13.44, 2.93]]}}, "density": {"method": "The volume that VASP's r²SCAN+rVV10 gave after the learned potential's quench.", "known_error": "It was about 4% under the measured density in 32 chalcogenide glasses and films.", "g_per_cm3": 4.91}, "thermal_conductivity": {"method": "Calculated by the harmonic theory of Allen and Feldman, in r²SCAN+rVV10 without spin, by our plane-wave PAW DFT code. That relaxed the cell's atoms again at its volume, to 0.003 eV/Å, and found its force constants by perturbation theory, at 300 eV and Γ. They were interpolated to 4×4×4 wavevectors, with the long-ranged forces of the Born charges. A mode's diffusivity sums its couplings to the others by the heat flux, and we gave that sum's delta function a Gaussian's standard deviation of 0.48 meV, which is four spacings of the lower half of the modes. The modes have Bose–Einstein statistics, and the structure is frozen at every temperature. Anharmonicity, the long free paths of sound waves, any electrons' heat and a film's interfaces are left out.", "known_error": "It usually reads low, and it failed its check on changes. For about 35 chalcogenide glasses and films at room temperature, it gave a median of about 0.75 of the measured value, and 0.6 to 1.15 for eight in ten. Most bulk selenides read about 0.7, as did Ge₂Sb₂Te₅, the best-measured film, while one laboratory's films and two Te-rich glasses mostly read high. It followed the changes among bulk Ge–Ga–Se glasses, but among like tellurides it did worse than assuming none. Other temperatures are unchecked, and many such glasses soften or crystallise below 600 K.", "at_300_k_w_per_m_k": 0.185, "along_x_y_and_z_at_300_k_w_per_m_k": [0.181, 0.189, 0.186], "by_temperature_w_per_m_k": {"100 K": 0.163, "150 K": 0.176, "200 K": 0.181, "250 K": 0.184, "300 K": 0.185, "400 K": 0.187, "500 K": 0.188, "600 K": 0.188}}, "dielectric_response": {"method": "Perturbation theory in r²SCAN+rVV10 by our DFT code, on one shifted k-point, with the ions' part from the harmonic modes at Γ. One soft mode can dominate that part in a cell.", "known_error": "These weren't checked against measurements, and defect levels in a quenched cell's gap can inflate them. In 99 chalcogenide cells the electronic constant was a median 6% above that of a method in VASP, and the static one 9%. In this cell, the program warned that the k-points may be too few for this response.", "electronic_dielectric_constant": 13.1, "static_dielectric_constant": 20.5, "mean_born_charges_e": {"As": -0.4, "Ge": 1.79, "Se": -1.87}}, "run_times": ["r²SCAN+rVV10 relaxation, perturbation theory with a field and Allen–Feldman sums in our DFT code (97 atoms): 863 s on 16 vCPUs (AMD EPYC)."]}